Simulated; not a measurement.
{"formula": "La3Ni2Ge4", "space_group": "C2/m", "property": "surface energy and work function", "of": {"face": "(1 0 0)", "termination": "half a plane of La, with Ge at 0.67 Å and Ni at 1.19 Å beneath it as cut"}, "method": {"name": "r²SCAN on a slab", "program": "dft", "known_error": "In our r²SCAN tests, work functions were 0.2 eV too low on average and up to 0.7 (37 faces of 16 crystals), and five elements' mean surface energies within 21% of measurement; compounds' are untested."}, "notes": ["The slab has no spin, so any moment that Ni would take up at the face is left out.", "The surface stress is rough: in our test on one face of a metal, it went from 0.8 to 1.9 N/m with the mesh and the thickness.", "The cut leaves half of one plane on each side, and a face that ends in a whole plane can have very different values.", "The cut breaks 22.6 La–Ge (3.16 to 3.32 Å), 11.3 La–Ni (3.15 to 3.25 Å) and 2.8 Ge–Ge (2.61 Å) bonds per nm², for the two new faces together.", "The slab is bare and stoichiometric. A learned potential (PET-OMat) chose its cut and starting positions, from which r²SCAN relaxed it. A reconstruction may have been missed, and no other thickness was tried."], "structure": {"cell": {"a": 11.346, "b": 4.203, "c": 8.426, "beta": 98.75}, "sites": [["La", "2a", 0, 0, 0], ["La", "4i", 0.339, 0, 0.3395], ["Ni", "4i", 0.3938, 0, 0.7202], ["Ge", "4i", 0.0598, 0, 0.3791], ["Ge", "4i", 0.2797, 0, 0.9264]], "relaxed_in": "r²SCAN", "starting_structure": "a calculated one from the Alexandria database", "slab": {"atoms": 54, "thickness_A": 16.8, "surface_cell": {"a": 8.43, "b": 8.41, "gamma": 90.0}}}, "values": {"surface_energy_J_per_m2": 1.23, "work_function_eV": 2.86, "tensile_surface_stress_averaged_over_directions_N_per_m": 0.7, "outer_atoms_move_out_from_slab_middle_A": {"La": -0.18}}, "ground_state": {"method": "r²SCAN", "program": "dft", "energy_above_hull_meV_per_atom": 0, "magnetic_order": "none"}, "notes_on_the_results": {"notes": ["Another cut of this face gives 1.32 J/m², as the mean of its two sides."]}, "run_times": {"this_property": ["The learned potential PET-OMat, first guess at the structure, which DFT may not use (9 atoms): 10 s on 4 vCPUs (AMD EPYC).", "The learned potential PET-OMat, screening and relaxations of candidate slabs, 4 runs (at most 112 atoms): from 24 s (1 face) to 2.1 min (15 faces) on 16 vCPUs, summing to 3.6 min.", "r²SCAN relaxation in a fixed cell, 4 runs (cell with vacuum): from 2.5 min (18 atoms, 81 k-points, 5 steps) to 43 min (54 atoms, 25 k-points, 6 steps) on 16 vCPUs, summing to 72 min.", "r²SCAN single point, 8 runs: from 57 s (9 atoms, 1,352 k-points) to 13 min (54 atoms, 49 k-points, cell with vacuum) on 16 vCPUs, summing to 30 min.", "Together these used 28 vCPU-hours.", "These runs were for 4 cuts of its faces together."]}}